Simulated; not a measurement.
{"formula": "Ca2HfO4", "space_group": "Pbam", "property": "point defect", "of": {"defect": "interstitial O"}, "method": {"name": "r²SCAN supercell at one k-point, searched from several starting structures in PBEsol, relaxed in VASP, given its energies by single points in our DFT code, corrected for its size, and set against HSE06's band edges", "program": "VASP 6.6.1 for the supercells' structures, with our DFT code for their energies, our DFT code for the band edges and the permittivity, and pydefect 0.10.1 for the correction", "known_error": "This sort of defect wasn't checked systematically, but donors' levels deeper than 0.1 eV were 0.4 eV from measured ones on average, and anion vacancies' 0.6 eV; formation energies were 0.5 eV off for Schottky and Frenkel pairs, nearly all in halides, and a like calculation of neutral oxygen vacancies was 0.8 eV off. All those tests but the oxygen vacancies' had VASP's energies for the supercells, and not our DFT code's. The cells weren't relaxed again in our DFT code, which would usually change the energies only slightly. A capture's relaxation and emission peak are more sensitive to that."}, "notes": ["Charges from +2 to −2 were calculated, in a supercell of 84 atoms whose images lie 11.3 Å apart. There, at one mean-value k-point, away from Γ, VASP relaxed 18 defect structures with PBEsol, and then, with r²SCAN, the best at each charge that the defect held. A relaxation stops, often at its first step in the second functional, once it is predicted to gain under 4 meV more in the first or 8 meV in the second, and that gain is counted. One that runs out of steps may have up to 50 meV left. The size correction (after Kumagai and Oba) uses a static permittivity of 12 to 23 by axis.", "The remaining notes are on the crystal's structure and ground state.", "The gap in r²SCAN is typically 20 to 30% too narrow, by our tests."], "caution": "Some of these results are doubtful; see the notes after them.", "values": {"host_band_gap_eV": 5.47, "stable_charges": [1, 0, -2], "further_charges_may_be_stable": true, "transition_levels": [{"charges": "+1/0", "above_valence_band_eV": 0.97, "below_conduction_band_eV": 4.5}, {"charges": "0/-2", "above_valence_band_eV": 2.23, "below_conduction_band_eV": 3.23}], "formation_energy_with_fermi_level_at_valence_band_top_eV": {"+1": 0.98, "0": 1.95, "-1": 4.2, "-2": 6.42}, "formation_energy_with_fermi_level_in_mid_gap_eV": 0.95, "growth_for_these_energies": {"favours_the_defect": "most", "chemical_potentials_from_elements_at_0_K_eV": {"O": -1.1}, "in_equilibrium_with": ["O₂ gas at 1000 K and 1 bar"]}, "opposite_growth": {"chemical_potentials_from_elements_at_0_K_eV": {"O": -5.92}, "in_equilibrium_with": ["elemental Hf", "solid CaO from the Materials Project", "solid CaHfO₃ from the Materials Project"], "adds_to_formation_energy_eV": 4.82}, "unpaired_electrons": {"+1": 1, "0": 0, "-2": 0}}, "structure": {"cell": {"a": 5.709, "b": 9.847, "c": 3.263}, "sites": [["Ca", "4g", 0.0668, 0.3195, 0], ["Hf", "2b", 0, 0, 0.5], ["O", "4g", 0.2278, 0.0444, 0], ["O", "4h", 0.1378, 0.8065, 0.5]], "relaxed_in": "r²SCAN", "starting_structure": "a calculated one from the Materials Project"}, "ground_state": {"method": "r²SCAN", "program": "our DFT code", "energy_above_hull_meV_per_atom": 3, "magnetic_order": "none"}, "notes_on_the_results": {"notes": ["Aligned by the mean electrostatic potential, HSE06's valence-band top lies 0.73 eV below r²SCAN's, and its conduction-band bottom 0.34 eV above r²SCAN's, whose gap is 4.40 eV with the supercell's settings. These values leave out spin–orbit coupling, which hardly changes the ground state's gap. Unless it is said below, a deep level stays put while those edges move, so its depth changes by that edge's shift.", "The formation energies and levels are from single points in our DFT code with r²SCAN, at the same k-point, on the structures that VASP relaxed: the perfect cell's and the defect's at charges of +2, +1, 0, −1 and −2. The elements' energies are our DFT code's too, as the chemical potentials are. The structures, the spins, the orbitals that decide which states count and the relaxation that follows a capture are VASP's. So are r²SCAN's own gap and band edges above.", "The level (0/−2) takes more than one electron at once, but there the charge −1 lies 0.01 eV higher, so near that a negative U isn't shown. It isn't clear whether one of its orbitals shifts with a band edge from r²SCAN to HSE06, which leaves its level (+2/+1) unsettled.", "At a charge of −2, it has 1 Hf at 2.09 Å, 4 Ca at 2.33 Å and 2 O at 2.44 Å. At a charge of 0, it has 1 O at 1.51 Å, and one O atom has moved 0.9 Å away from it. At a charge of +1, with one unpaired electron and 65% of the atoms' spin on two O, it has 1 O at 1.39 Å, and one O atom has moved 0.8 Å away from it. At a charge of +2, it has 1 O at 1.43 Å, and one O atom has moved 0.9 Å away from it.", "These energies put the crystal 3 meV per atom above its competing phases of other formulas, which is within the functional's error, so it is taken as level with them, which narrows the chemical potentials' range or fixes them. From its element at 0 K, whatever else that would form, it costs 1.10 eV less.", "No figures are given for its capture of an electron at a charge of 0, since its two charges' structures may be different orientations of the defect.", "At a charge of +2, but for the move of the valence-band top to HSE06's, holes are bound hardly more deeply than in the perfect crystal, if at all, and may lie on the host. So that charge isn't counted. Whether a charge more positive than +1 is stable isn't known, since that turns on an energy that this method can't give.", "These numbers aren't settled, and are only for information. With the Fermi level at the valence-band top, the formation energy came out at 0.80 eV at a charge of +2. Counted from the valence-band top, the runs put the level (+2/+1) at 0.18 eV.", "O₂ is taken as no richer than at 1000 K and 1 bar, and all else is at 0 K. With the Fermi level less than 2.26 eV below the conduction-band bottom its energy is below zero, so it would form until it had pushed the Fermi level back.", "Each charge's spin was chosen at a k-point that splits degenerate levels, and in PBEsol unless another came close there, so a higher one may be the true one. Only its likeliest places were calculated, so a lower one may have been missed. Only the nearest neighbours are listed, so longer bonds may be left out. HSE06 often makes so wide a gap too narrow, by a few tenths of an eV or, in the widest, by over 2 eV, so levels may lie further from one edge or both than is given, and one just inside the true gap may be missed. The edges' error also passes into the formation energies of charged states, and of those with a shallow or localised carrier.", "The remaining notes are on the crystal's structure and ground state.", "Learned potentials relaxed some other structures of this formula and put them higher, and DFT didn't calculate them, so one may still be lower."]}, "run_times": {"this_property": ["Our DFT code, r²SCAN single point, 7 runs: from 6 s (14 atoms, 60 k-points) to 54 s (85 atoms, 1 k-point, spin-polarised, charged cell) on 4 vCPUs, summing to 4.1 min.", "Our DFT code, HSE06 single point with band energies (14 atoms, 30 k-points, bands at 2 k-points): 39 s on 16 vCPUs (AMD EPYC).", "Our DFT code, r²SCAN single point with band energies (14 atoms, 135 k-points, bands at 4 k-points): 11 s on 4 vCPUs (AMD EPYC).", "Our DFT code, r²SCAN DFPT Γ-point phonons, permittivity and Born charges with their ground state (14 atoms, 60 k-points, further k-points of its own for the field's response): 1.9 min on 4 vCPUs (Intel Xeon 6975P-C).", "pydefect, finite-size charge corrections, 19 runs: 2 to 4 s each on 4 vCPUs, summing to 43 s.", "Its runs, timed or not, include those on the perfect crystal, and any on an element, but not those behind its hull of competing phases."]}}